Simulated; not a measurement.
{"formula": "Bi2Si2O7", "space_group": "C2/m", "property": "self-trapping of a carrier as a small polaron", "of": {"carrier": "hole"}, "method": {"name": "r²SCAN supercell at one k-point, searched from several distortions in PBEsol, with the carrier's self-interaction avoided by taking its energy from an orbital of the distorted, neutral cell and its forces from a run with a twentieth of it, and corrected for the cell's size", "program": "VASP 6.6.1, with our DFT code for the permittivities, and pydefect 0.10.1 for the correction", "known_error": "In 34 cases in oxides and halides, of which only three were free holes, it agreed with measurement on whether a carrier traps itself."}, "notes": ["The values leave out spin–orbit coupling.", "The remaining notes are on the crystal's structure and ground state.", "With spin–orbit coupling a gap in r²SCAN is usually too narrow, so it needn't be nearer the real one than the gap without."], "caution": "Some of these results are doubtful; see the notes after them.", "values": {"trapping_energy_eV": null}, "structure": {"cell": {"a": 7.093, "b": 9.271, "c": 4.714, "beta": 99.98}, "sites": [["Bi", "4g", 0, 0.306, 0], ["Si", "4i", 0.2185, 0, 0.4285], ["O", "2c", 0, 0, 0.5], ["O", "4i", 0.3692, 0, 0.7355], ["O", "8j", 0.2503, 0.1455, 0.251]], "relaxed_in": "r²SCAN", "starting_structure": "a calculated one, made by putting other elements into a structure from the Materials Project or the Crystallography Open Database and relaxing it with the learned potential PET-OMat"}, "ground_state": {"method": "r²SCAN", "program": "our DFT code", "energy_above_hull_meV_per_atom": 53, "magnetic_order": "none"}, "notes_on_the_results": {"notes": ["The supercell has 88 atoms, and its images lie 10.8 Å apart. In that cell, at one mean-value k-point, away from Γ, VASP relaxed six starting distortions with PBEsol, and then with r²SCAN the lowest that stayed localised. In r²SCAN, at that k-point, the undistorted cell's highest filled orbital is 78% on O and 22% on Bi, counting only what lies within spheres about the atoms. The hole's level is the energy of the highest filled orbital of the distorted, neutral cell.", "The numbers below aren't settled, and the hole may not be trapped at all, since it is spread over many atoms, and bound only by the correction for the cell's size.", "The hole traps itself, and gains 0.24 eV over a free one at the valence-band top. Its level lies 1.01 eV above that edge, and the distortion costs 0.77 eV of that.", "20% of its orbital is on one Bi, with 46% in all on four O nearby. The Bi's 6 bonds to O, of 2.29 to 2.45 Å, shorten by between 0.04 and 0.12 Å.", "These energies already include pydefect's correction for the cell's small size, mostly for the ions' polarisation beyond it. It lowers the hole's energy by 0.35 eV and deepens its level by 0.68 eV, but those parts depend on the supercell, and only the totals belong to the crystal. The correction uses a high-frequency permittivity of 3.6 to 4.2 by axis, and a static permittivity of 11 to 26 by axis.", "Hopping barrier: not settled, since at a hop's midpoint the carrier spreads too far for this cell to show whether it is still bound.", "The remaining notes are on the crystal's structure and ground state.", "Without spin–orbit coupling, a wide gap in r²SCAN of an oxide of Bi is typically within about 10% of the measured edge of absorption."]}, "run_times": {"this_property": ["Our DFT code, r²SCAN single point (11 atoms, 75 k-points): 6 s on 4 vCPUs (Intel Xeon 6975P-C).", "Our DFT code, r²SCAN DFPT Γ-point phonons, permittivity and Born charges with their ground state (11 atoms, 96 k-points, further k-points of its own for the field's response): 25 s on 16 vCPUs (AMD EPYC).", "pydefect, finite-size charge corrections, 8 runs: 3 to 9 s each on 4 vCPUs (AMD EPYC), summing to 44 s."]}}